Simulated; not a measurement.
{"formula": "Pb6LaO7Br", "space_group": "Cmcm", "property": "lattice thermal conductivity", "of": {"temperature_K": 300}, "method": {"name": "the phonons' Boltzmann equation with three-phonon, four-phonon and isotope scattering, and wave-like tunnelling between branches, on forces from r²SCAN+rVV10", "program": "The DFT code, phono3py 4.13 and FourPhonon 1.3, with our own scripts for the force constants", "known_error": "Our test against measurement left out runs that failed such a check."}, "notes": ["Wavevectors q are in the reciprocal axes of the conventional cell. After ≡ comes the shortest equivalent one.", "The vibrations are calculated without spin–orbit coupling, which can shift them with such heavy atoms.", "The remaining notes are on the crystal's structure and ground state.", "The gap in r²SCAN+rVV10 is typically 20 to 30% too narrow, by our tests.", "With spin–orbit coupling a gap in r²SCAN+rVV10 is usually too narrow, so it needn't be nearer the real one than the gap without."], "caution": "Some of these results are doubtful; see the notes after them.", "values": {"conductivity_W_per_m_K": null}, "structure": {"cell": {"a": 9.592, "b": 15.97, "c": 8.158}, "sites": [["Pb", "8f", 0, 0.2346, 0.011], ["Pb", "8g", 0.2086, 0.6044, 0.25], ["Pb", "8g", 0.2401, 0.8658, 0.25], ["La", "4a", 0, 0, 0], ["O", "4c", 0, 0.8089, 0.25], ["O", "8g", 0.1548, 0.9913, 0.25], ["O", "16h", 0.1523, 0.1331, 0.0297], ["Br", "4b", 0, 0.5, 0]], "relaxed_in": "r²SCAN+rVV10", "starting_structure": "a measured one from the Crystallography Open Database"}, "ground_state": {"method": "r²SCAN+rVV10", "program": "dft", "energy_above_hull_meV_per_atom": 0, "magnetic_order": "none"}, "notes_on_the_results": {"notes": ["The conductivity isn't settled, since much of the heat would pass by tunnelling between modes, which this method overestimates in a crystal of weakly bound layers, chains or molecules.", "The solution itself came to 0.61 W/(m K), as a mean over directions. That and the figures below may be far off, and count as no values. The force constants were fitted to the forces in 48 randomly displaced supercells, with Born charges found by perturbation theory with r²SCAN.", "By direction, the solution came to 0.33 W/(m K) along a, 0.38 along b and 1.11 along c. The lowest isn't settled, since much of it is tunnelling between modes, which this method overestimates across weakly bound layers or chains.", "The heat capacity is 1.77 MJ/(m³ K). In displacements as large as classical thermal motion's, the cubic forces are 19% of the harmonic ones. The strongest bonds set that figure, which says little of a loosely held atom. Over all the modes, most of which carry little heat, the phonons' widths are on average 7.1% of their frequencies. Four-phonon collisions make 14% of the scattering of those that carry the heat.", "Half of the heat is carried by phonons below 45 cm⁻¹, and nine tenths below 278, in a spectrum that reaches 568. Half is carried by free paths of over 3.7 nm, in modes that hold 2.1% of the heat capacity. Half is carried by phonons that are faster than 1.3 km/s, and half by those that live longer than 3.0 ps. These medians follow whichever modes still carry the heat, so more scattering can raise them.", "By frequency, in steps of 50 cm⁻¹ from zero, the shares of the heat are 53, 15, 11, 7, 2, 3, 2, 2 and 2%, with 4% above 450. By branch, counted from the lowest at each wavevector, the first 6 carry 7, 21, 8, 6, 6 and 0%, and the other 84 together 52%.", "These are the 8 modes with the largest shares of the heat on this mesh of 210 wavevectors, each with its number of equivalent wavevectors, its frequency, speed and lifetime, and their joint share: branch 2 at q = (0, 0, 1/7), ×2, 9 cm⁻¹, 1.6 km/s, 66 ps, 4.7%; branch 2 at q = (0, 1/3, 1/7), ×4, 13 cm⁻¹, 1.4 km/s, 32 ps, 3.5%; branch 4 at q = (0, 1/3, 1/7), ×4, 24 cm⁻¹, 2.7 km/s, 8.0 ps, 3.1%; branch 1 at q = (0, 0, 1/7), ×2, 9 cm⁻¹, 1.5 km/s, 43 ps, 2.7%; branch 2 at q = (0, 1/3, 0), ×2, 10 cm⁻¹, 1.4 km/s, 35 ps, 2.3%; branch 5 at q = (1/5, 0, 1/7), ×4, 25 cm⁻¹, 2.5 km/s, 5.7 ps, 1.9%; branch 5 at q = (1/5, 1/3, 1/7), ×8, 27 cm⁻¹, 1.9 km/s, 4.5 ps, 1.7%; branch 3 at q = (1/5, 1/3, 0), ×4, 14 cm⁻¹, 1.3 km/s, 15 ps, 1.4%. The modes nearest Γ also stand for the longer waves that the mesh misses, so their shares, and those of the lowest frequencies, depend on the mesh.", "It would be 15% higher without four-phonon scattering, the same with one isotope of each element, and 2% lower by relaxation times, which treat every collision as resisting the flow. Tunnelling between modes gives 38% of it, or 0.23 W/(m K), which is left out of the shares of the heat above. Our own correction for the longest sound waves, which phono3py's mesh samples poorly, gives 6% of the conductivity. In grains of 100 nm, whose walls scatter every phonon, it is 0.56 W/(m K), or 92% as much. That includes 0.23 W/(m K) of tunnelling, which was calculated again with the walls' scattering added to the modes' widths. Of the heat in those grains, tunnelling aside, half is carried below 52 cm⁻¹ and nine tenths below 312, and the lowest three branches carry 30%. Tunnelling isn't calculated again for the mean values without four-phonon scattering and with one isotope of each element, but is held at 0.23 W/(m K).", "By the fitted force constants, the lowest optical mode at Γ is 10 cm⁻¹, with 96% of its kinetic energy on Br; and the lowest mode of the waves that double the cell, at the zone-boundary point q = (1, 0, 0) ≡ (0, 1, 0), is 6 cm⁻¹, with 97% of its kinetic energy on Br. Under 40 cm⁻¹ the fit can be off by tens of cm⁻¹, and can hide a weak instability. A mode can be low because its atoms are heavy, so these shares needn't show which atom is held most loosely.", "At 300 K its phonons are strongly damped. Heat then also shifts their frequencies, which is left out, and can change the value by a third or more.", "In its harmonic spectrum, by frozen waves, a mode at Γ or on the zone's boundary is too soft, beside the calculation's noise, to be sure of its frequency or that it's real.", "The remaining notes are on the crystal's structure and ground state.", "The ground state's band edges weren't searched for again with spin–orbit coupling, so its gap with that may be too wide."]}, "run_times": {"this_property": ["Drawing of randomly displaced supercells: 2 s on 4 vCPUs (AMD EPYC).", "r²SCAN+rVV10 single point, 52 runs: from 12 s (90 atoms, 2 k-points) to 82 s (120 atoms, 4 k-points) on 16 vCPUs, summing to 30 min.", "r²SCAN DFPT permittivity and Born charges with their ground state (30 atoms, 36 k-points, further k-points of its own for the field's response): 69 s on 16 vCPUs (Intel Xeon).", "phono3py and FourPhonon, phonon Boltzmann transport with three-phonon scattering and randomly sampled four-phonon processes, after a fit of force constants to given forces (30 atoms, 210 three-phonon q-points): 5.5 min on 16 vCPUs (AMD EPYC).", "Together these used 9.8 vCPU-hours."]}}